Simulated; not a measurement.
{"title": "Diffusion of Bi through Ti₂AlN, by Al vacancies", "series": ["Bi in conducting nitrides, on a metal's site", "Guests in Ti₂AlN, on the Al site"], "method": "Plane-wave PAW DFT in our DFT code, in a neutral periodic cell of the ideal crystal, of fixed size, at 0 K, with no zero-point energy or spin–orbit coupling. The learned potential PET-OMat-S 1.0 proposed starting structures, and gives none of the values. r²SCAN relaxed them with quicker settings: a 2×2×2 k-mesh, a smearing of 0.2 eV, coarser grids, larger cores for a host's late metals, and plane waves that fade out around 390 eV. r²SCAN's energies are single points at those structures, on a 6×6×5 mesh (interpolated from a coarser one) with that cutoff at 510 eV and a search for lower electronic and magnetic states, and are extrapolated from a smearing of 0.1 eV to none. PBEsol, RPBE and optB86b-vdW gave single points on the coarse mesh, with spin only where r²SCAN has moments and with those structures stretched to each one's own lattice, and take r²SCAN's correction for the mesh.", "search": "The potential found 7 forms and tried 31 paths between them. r²SCAN then made 8 relaxations, screened the saddles that could matter by single points, and made 4 climbing-image elastic bands, from bent starts. No saddle's vibrations were calculated. The search allows one vacancy, within 5.9 Å of the guest, and at most one host atom on a wrong site, so it leaves out clusters of vacancies. This is diffusion through the perfect lattice, while in a real film grain boundaries are often much faster.", "definitions": "The migration barrier is the highest saddle of the lowest path found on which the guest can travel without end, over the defect's lowest form. The pair has to travel as a whole, so the vacancy must also get round the guest, or leave it and come back. A binding energy is positive where the two attract. The activation energies are the highest saddle over the lone guest on its site, with and without the cost of making the vacancy, and hold at low temperature while few guests are paired. But where a vacancy costs less than the binding energy, most guests on these sites are paired in equilibrium, so the one with equilibrium vacancies counts from the pair, and equals the migration barrier. Clusters aren't allowed for. A guest that prefers another sort of site has to pay that difference too. A removed host atom joins its own pure element (hexagonal close-packed Ti; face-centred cubic Al; N₂ gas), so energies for different sites aren't for one equilibrium. A relaxation volume is by how much the defect would swell the crystal at a fixed shape (which the bulk modulus also assumes), and directions are on the conventional cell's three axes.", "known_errors": "Against measurements, the main method's activation energies with equilibrium vacancies, taken at a pure element's chemical potential or midway between the two and not at these records' narrower limits, were 51% off on average (2.25 eV, and at worst 101% too high, for Mo in MoSi₂) for 10 cases in TiC, ZrC, NbC, NiAl, MoSi₂, TiSi₂, CoSi₂ and TiN, and 9 were too high. That misses our mark for the values. The other functionals erred alike. The cell's size and the search's limits explain a part. The rest, which wasn't tested, is probably that real samples are off stoichiometry, and diffuse by clusters of defects or along boundaries. So diffusion in a real film may be many decades faster. The barrier wasn't checked apart from the other terms. In tests, a final mesh 1.6 times as dense moved 9 barriers by 0.01 eV on average (0.4% of their size, and 0.03 eV at most), and 21 vacancies' formation energies by 0.03 eV on average (1.4% of their size, and 0.13 eV at most). Cells of twice the size moved 14 barriers by 0.09 eV on average (3.0% of their size, and 0.39 eV at most), and 12 vacancies' formation energies by 0.07 eV on average (2.3% of their size, and 0.29 eV at most). VASP in our DFT code's place moved 7 barriers by 0.01 eV on average (0.3% of their size, and 0.02 eV at most), and 4 vacancies' formation energies by 0.01 eV on average (0.3% of their size, and 0.02 eV at most). The search can miss a lower path or form. Of 53 routes that a test searched again, twice as hard and with other potentials, 4 ended with a saddle or a resting form over 0.1 eV lower, and 2 with one that much higher, by up to 23% of the barrier. Binding energies are less sure in proportion. The denser mesh moved 7 of them by 0.03 eV on average (9% of their size, and 0.06 eV at most), and the larger cells moved 10 by 0.04 eV (10%, and 0.14 eV at most).", "host": {"name": "Ti₂AlN", "structure": "layered MAX phase", "space_group": "P6_3/mmc (194)", "r²SCAN lattice constants, Å": [2.977, 2.977, 13.621], "r²SCAN bulk modulus, GPa": 167, "supercell": "128 sites, at least 11.91 Å from their images", "formation energy, eV per atom": {"r²SCAN": -1.3, "PBEsol": -1.29, "RPBE": -1.07, "optB86b-vdW": -1.28}, "r²SCAN mean Bader charges, e": {"Ti": 1.36, "Al": -0.84, "N": -1.88}}, "values": {"migration barrier, eV": {"r²SCAN": 0.8, "PBEsol": 0.8, "RPBE": 0.75, "optB86b-vdW": 0.76}, "vacancy's formation energy, eV": {"against pure Al": {"r²SCAN": 3.28, "PBEsol": 3.17, "RPBE": 2.95, "optB86b-vdW": 3.13}}, "activation energy with equilibrium vacancies, eV": {"against pure Al": {"r²SCAN": 3.57, "PBEsol": 3.49, "RPBE": 3.22, "optB86b-vdW": 3.42}}, "binding energy of the lowest pair, eV": {"r²SCAN": 0.51, "PBEsol": 0.48, "RPBE": 0.48, "optB86b-vdW": 0.47}, "activation energy at a fixed concentration of vacancies, eV": {"r²SCAN": 0.29, "PBEsol": 0.32, "RPBE": 0.27, "optB86b-vdW": 0.29}, "r²SCAN binding energy of a pair 5.16 Å apart, partly with the quicker settings, eV": 0.12, "the path's highest hop that moves the guest": {"in which": "the guest moves 2.55 Å", "its top over the lowest pair, eV": {"r²SCAN": 0.47, "PBEsol": 0.5, "RPBE": 0.45, "optB86b-vdW": 0.48}}, "directions": "That barrier is for travel within the (0 0 1) plane or any equivalent. No way in all three dimensions was established. A vacancy that goes further than 5.9 Å from the guest wasn't tried, and might open more directions at that barrier.", "agreement": "r²SCAN, PBEsol, RPBE and optB86b-vdW put the migration barrier from 0.75 to 0.80 eV, a spread of 6% of r²SCAN's value."}, "rates": {"about": "Each is log₁₀ of a rate in s⁻¹, as ν exp(−E/kT) with that functional's energy. ν is 3.8 THz, the frequency in a sine-shaped well of the limiting hop's r²SCAN height, length and mass. That leaves out the entropy and the number of equivalent hops, which can add two or more decades, and an error of 0.1 eV is 0.75 decades at 400 °C.", "one pair's passages over the highest saddle": {"100 °C": {"r²SCAN": 1.7, "PBEsol": 1.7, "RPBE": 2.5, "optB86b-vdW": 2.3}, "400 °C": {"r²SCAN": 6.6, "PBEsol": 6.6, "RPBE": 7.0, "optB86b-vdW": 6.9}, "800 °C": {"r²SCAN": 8.8, "PBEsol": 8.8, "RPBE": 9.1, "optB86b-vdW": 9.0}}}, "the lowest form, in r²SCAN": {"form": "The guest is on a site of Al, 0.21 Å from its centre. Empty site: Al (2.8 Å from the guest).", "guest's nearest atoms' distances, Å": {"Ti": [2.79, 2.79, 2.86, 2.86, 2.96, 2.96], "Al": [3.03, 3.04, 3.18, 3.2, 3.3]}, "guest's Bader charge, e": -1.32, "guest's Bader volume, Å³": 30.9, "guest's moment, μB": 0.0, "relaxation volume, Å³": 6.0, "atoms around the guest (x y z from it, Å)": "Ti -1.44 -0.68 -2.29; Ti -1.44 -0.68 2.29; Ti 1.61 -0.69 -2.26; Ti 1.61 -0.69 2.26; Ti 0.10 1.94 2.24; Ti 0.10 1.94 -2.24; Al -3.03 0.20 0.00; Al 1.66 -2.55 0.00; Al 3.18 0.21 0.00; Al -1.45 2.85 0.00; Al 1.66 2.85 0.00"}, "the highest saddle, in r²SCAN": {"on a hop in which": "an atom of Al moves 3.14 Å", "that atom's nearest atoms' distances, Å": {"Al": [2.48], "Ti": [2.68, 2.68, 2.95, 2.95, 2.95, 2.95], "Bi": [2.86]}, "guest's nearest atoms' distances, Å": {"Ti": [2.85, 2.85, 2.9, 2.9, 2.9, 2.9], "Al": [2.86, 3.12, 3.12, 3.23, 3.23]}, "guest's moment, μB": 0.0, "relaxation volume, Å³": 7.6, "atoms around the guest (x y z from it, Å)": "Ti -1.37 -0.79 2.36; Ti -1.37 -0.79 -2.36; Al -2.47 -1.43 0.00; Ti 0.13 1.82 2.25; Ti 1.64 -0.80 2.25; Ti 0.13 1.82 -2.25; Ti 1.64 -0.80 -2.25; Al 1.65 -2.64 0.00; Al -1.46 2.75 0.00; Al 1.70 2.74 0.00; Al 3.23 0.10 0.00"}, "path": {"about": "Energies here are r²SCAN's with the quicker settings, over form A, which is the lowest with the final ones. These hops can be repeated without end, and each round advances the guest by 2.58 Å along [2 1 0] on average.", "forms": {"A": {"energy, eV": 0.0, "form": "The guest is on a site of Al, 0.21 Å from its centre. Empty site: Al (2.8 Å from the guest)."}, "B": {"energy, eV": 0.4, "form": "The guest is on a site of Al, 0.03 Å from its centre. Empty site: Al (5.1 Å from the guest)."}}, "hops": [{"from": "A", "to": "B", "in which": "an atom of Al moves 2.74 Å", "top, eV": 0.76}, {"from": "B", "to": "A", "in which": "an atom of Al moves 2.74 Å", "top, eV": 0.76}, {"from": "A", "to": "A", "in which": "an atom of Al moves 3.14 Å", "top, eV": 0.8}, {"from": "A", "to": "A", "in which": "the guest moves 2.55 Å", "top, eV": 0.47}]}, "run_times": ["r²SCAN relaxation of the perfect supercell, in our DFT code (128 atoms): 70 s on 16 vCPUs (AMD EPYC).", "r²SCAN single points at the full cutoff, on the fine mesh with a search for lower electronic states, and on the coarse mesh, in our DFT code, 2 runs (127 to 128 atoms): 373 to 1,413 s each on 32 vCPUs (AMD EPYC).", "single points in PBEsol, RPBE, optB86b-vdW, in our DFT code, 2 runs (127 to 128 atoms): 147 to 1,229 s each on 8 vCPUs (AMD EPYC).", "relaxations of a reference crystal or molecule in each functional, in our DFT code, 10 runs (1 to 8 atoms): 6 to 62 s each on 8 vCPUs (AMD EPYC, Intel Xeon).", "a search for forms and paths with the learned potential PET-OMat-S 1.0, which only proposes structures (127 atoms): 531 s on 8 vCPUs (AMD EPYC).", "a stretch of the search for the lowest path, which is many r²SCAN relaxations and elastic bands, in our DFT code (127 atoms): 81 s on one H100.", "r²SCAN single points at the full cutoff, on the fine mesh with a search for lower electronic states, and on the coarse mesh, in our DFT code, 6 runs (127 to 128 atoms): 35 to 57 s each on one H100.", "single points in PBEsol, RPBE, optB86b-vdW, in our DFT code, 2 runs (127 to 128 atoms): 13 to 32 s each on one H100.", "a search for single sites' forms with the learned potential PET-OMat-S 1.0, which only proposes structures, 2 runs (127 to 128 atoms): 68 to 326 s each on 4 vCPUs (AMD EPYC, Intel Xeon).", "r²SCAN relaxations of one site, in our DFT code, 2 runs (127 to 128 atoms): 121 to 142 s each on 8 vCPUs (AMD EPYC, AMD EPYC 9755)."]}